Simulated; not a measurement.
{"formula": "BiAsO4", "space_group": "Pmn2_1", "property": "refractive index and optical absorption", "method": {"name": "r²SCAN by independent particles, moved to HSE06's gap, without excitons, local fields, phonons or spin–orbit coupling", "program": "dft", "known_error": "In our tests on 54 crystals with direct gaps over 1.2 eV, it missed the refractive index measured below the gap by 3% on average, while Abbe numbers were about a quarter too high, and absorption near the edge was often only half the measured."}, "notes": ["If p, d or f levels of Bi form a band edge, spin–orbit coupling mixes them, which can brighten a weak or forbidden transition, though not one that parity forbids, and can shrink the spread between polarisations.", "The onsets share the error of HSE06's gap. In our tests on 56 compounds of Tl, Pb or Bi, HSE06 without spin–orbit coupling missed the measured gap by 0.5 eV on average, and was usually too wide.", "Coordinates of k are in the reciprocal axes of the conventional cell.", "The remaining notes are on the crystal's structure and ground state.", "With spin–orbit coupling a gap in r²SCAN is usually too narrow, so it needn't be nearer the real one than the gap without."], "caution": "Some of these results are doubtful; see the notes after them.", "structure": {"cell": {"a": 7.094, "b": 5.035, "c": 4.904}, "sites": [["Bi", "2a", 0, 0.1026, 0], ["As", "2a", 0, 0.6634, 0.4612], ["O", "2a", 0, 0.3377, 0.4009], ["O", "2a", 0, 0.6912, 0.8032], ["O", "4b", 0.1818, 0.8339, 0.3124]], "relaxed_in": "r²SCAN", "starting_structure": "a calculated one from the Alexandria database"}, "values": {"refractive_index_at_long_wavelengths": 2.04, "electronic_permittivity": 4.17, "refractive_index_at_589_nm": 2.1, "refractive_index_at_589_nm_by_polarisation": {"along a": 2.09, "along b": 2.11, "along c": 2.11}, "birefringence_at_long_wavelengths": 0.024, "birefringence_at_589_nm": 0.018, "abbe_number": 25, "onset_of_direct_absorption_at_1_per_μm_eV": 4.51, "onset_above_band_gap_eV": 0.07, "onset_of_direct_absorption_at_10_per_μm_eV": 4.82, "direct_absorption_at_589_nm_per_μm": 0, "efficiency_of_an_ideal_solar_cell_0.5_μm_thick_by_direct_absorption_percent": 0.0}, "measured": ["Measured on BiAsO4 (tetrarooseveltite, scheelite type, I41/a): refractive index 2.2 (at 589 nm, mean index).", "Measured on BiAsO4 (β, I41/a): refractive index 2.2 (at 589 nm, only one index listed)."], "ground_state": {"method": "r²SCAN", "program": "dft", "energy_above_hull_meV_per_atom": 37, "magnetic_order": "none"}, "notes_on_the_results": {"notes": ["Every transition is moved up by 0.74 eV, which makes the least direct gap 4.46 eV, as in HSE06. The band gap in HSE06 is 4.44 eV, and without phonons nothing is absorbed between the two.", "The transition across r²SCAN's least direct gap, at a point near k = (0.33, 0.5, 0), is weak: its Kane energy 2|p|²/m is 0.93 eV, as a mean over polarisations (2.8 along a, 0.00 along b and 0.04 along c). The first transition at that point whose mean Kane energy is 1 eV or more lies 0.31 eV higher.", "Some polarisation reaches 1 per μm at 4.47 eV, and at 4.79 eV all of them do, a spread of 0.32 eV. By axis, it is first reached at 4.47 eV along a, 4.66 eV along b and 4.79 eV along c.", "Up to 11 eV, the mean ε₂, smoothed by 0.1 eV, has peaks of 4.6 at 5.5 eV and 5.8 at 6.8 eV.", "Spin–orbit coupling, which is left out, narrows the least direct gap by 0.80 eV, and may move the onsets by as much.", "The remaining notes are on the crystal's structure and ground state.", "The crystal lies 37 meV per atom above another structure of this formula, a measured one (COD 9011234) in space group P2_1/c.", "Without spin–orbit coupling, a wide gap in r²SCAN of an oxide of Bi is typically within about 10% of the measured edge of absorption."]}, "run_times": {"this_property": ["HSE06 single point with band energies (12 atoms, 36 k-points, bands at 10 k-points): 12 s on 16 vCPUs (AMD EPYC).", "r²SCAN single point with independent-particle optics (12 atoms, 96 k-points, 48-point k-mesh for the optics, 92 bands, k·p interpolation between the k-points): 44 s on 4 vCPUs (Intel Xeon).", "r²SCAN single point with independent-particle optics (12 atoms, 96 k-points, 1 k-point for the optics, 22 empty bands): 23 s on 4 vCPUs (Intel Xeon).", "Together these used 7.7 vCPU-minutes."]}}